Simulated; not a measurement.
{"formula": "AcH2At", "space_group": "P-3m1", "property": "effective masses", "method": {"name": "r²SCAN+rVV10 without spin–orbit coupling or phonons, as the bare bands' conductivity masses, averaged over each edge's carriers at 300 K", "program": "The DFT code and BoltzTraP2 26.3.1", "known_error": "Without spin–orbit coupling, masses in compounds of Tl, Pb, Bi, Po or At can be far off, and in our tests on two lead chalcogenides were about four times the measured ones or more."}, "notes": ["A carrier's mass is the harmonic mean over directions.", "The distance to the next band is the least at one k-point, among the states within 0.1 eV of the edge.", "Spin–orbit coupling on its heavy atoms can change the masses markedly.", "Coordinates of k are in the reciprocal axes of the conventional cell.", "The remaining notes are on the crystal's structure and ground state.", "Nearly all the compounds of At from which the hull is built are copies of like elements' compounds, so a missing competing phase is likelier than usual.", "Spin–orbit coupling, left out unless a result names it, is strong in At. In our r²SCAN tests it raised four astatides' formation energies by 0.2 eV per At atom, lowered KAtF₄'s by as much, and narrowed the astatides' gaps by up to 0.9 eV.", "The gap in r²SCAN+rVV10 is typically 20 to 30% too narrow, by our tests.", "With spin–orbit coupling a gap in r²SCAN+rVV10 is usually too narrow, so it needn't be nearer the real one than the gap without."], "values": {"electron_mass_mₑ": 0.76, "electron_masses_by_direction_mₑ": {"in the ab plane": 0.8, "along c": 0.68}, "electron_density_of_states_mass_mₑ": 1.2, "effective_density_of_conduction_states_at_300_K_per_cm3": 3.2e+19, "conduction_bottom_at": "K", "distance_to_the_next_conduction_band_eV": 1.48, "hole_mass_mₑ": 1.3, "hole_masses_by_direction_mₑ": {"in the ab plane": 0.97, "along c": 3.3}, "hole_density_of_states_mass_mₑ": 3.0, "effective_density_of_valence_states_at_300_K_per_cm3": 1.3e+20, "valence_top_at": "near k = (0.07, 0, 0.42)", "distance_to_the_next_valence_band_eV": 0.0}, "structure": {"cell": {"a": 4.293, "c": 11.888}, "sites": [["Ac", "2d", "1/3", "2/3", 0.1499], ["H", "2c", 0, 0, 0.1328], ["H", "2d", "1/3", "2/3", 0.9372], ["At", "2d", "1/3", "2/3", 0.6474]], "relaxed_in": "r²SCAN+rVV10", "starting_structure": "a guess, made by putting other elements into another crystal's structure, with its cell estimated from like compounds, by learned potentials and a fit to DFT's volumes"}, "ground_state": {"method": "r²SCAN+rVV10", "program": "dft", "energy_above_hull_meV_per_atom": 0, "magnetic_order": "none"}, "run_times": {"this_property": ["r²SCAN+rVV10 single point with band energies, 3 runs (8 atoms, 54 k-points): from 7 s (bands at 1 k-point) to 16 s (bands at 50 k-points) on 4 vCPUs, summing to 31 s.", "r²SCAN+rVV10 single point with band energies, 4 runs (8 atoms, 54 k-points): from 8 s to 44 s (both of those: bands at 320 k-points) on 16 vCPUs, summing to 81 s.", "BoltzTraP2, band interpolation and Boltzmann transport (8 atoms, 7 bands, 470 irreducible k-points): 39 s on 4 vCPUs (AMD EPYC).", "Together these used 26 vCPU-minutes."]}}